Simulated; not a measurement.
{"material": "amorphous W₆₄Ta₃₆", "family": "amorphous metals", "design": {"base": "Ta", "second": "W", "second_percent": 64, "third": null, "third_percent": 0, "fourth": null, "fourth_percent": 0}, "nominal_atomic_percent": {"Ta": 36.0, "W": 64.0}, "method": "The learned potential PET-MAD-S 1.6 cooled 6 melts of about 100 atoms (starting temperature 3300 to 3500 K) at 26 to 250 K/ps, with its pressure corrected to DFT's, to 45% of their starting temperature, and then to 300 K in a few ps. r²SCAN then relaxed each glass's atoms and volume at 0 K. So fast a quench leaves more disorder than a real glass has, and the composition may really crystallise or unmix. VASP then calculated the cells in r²SCAN at one k-point, without spin. A cell counts as relaxed if no force is over 0.15 eV/Å. For the moduli, our DFT code relaxed the atoms of each cell further, to a tolerance of 0.01 eV/Å, in r²SCAN at one k-point, at VASP's volume and with spin treated as in VASP. In the cells that gave moduli, no atom moved by more than 0.04 Å. Our DFT code then relaxed the atoms again under each of six strains, at ±1%. A cell gives no moduli if an atom then moves by over 0.15 Å. The cells that stay elastic may be stiffer than the others. A standard error from two or three cells can be far too small. One k-point is coarse for a metal, so a finer mesh could move the moduli either way. The moduli are Voigt's averages, an upper bound. Neighbours are counted within the mean of their solid-angle shells, and their means are over the atoms. The mean bond length is over all those pairs. The check against measurements used each kind of bond's median instead, and not this mean. The formation energy is from the elements' crystals and molecules, whose runs had their own cutoff and k-meshes, with no correction.", "check_against_measurements": {"summary": "Against measurements on amorphous metals, this method's mean error, and its root-mean-square error in a change, were: density 3% high and 9% (31 cases); Young's modulus 9% low and 17% (58 cases, and 2 with no value). Over amorphous materials of all sorts, they were 1% high and 2% for 50 bond lengths, and 1% high and 13% for 53 coordination numbers. No formation energy or thermal conductivity was compared. Magnetisations were compared almost only for alloys rich in Fe, Co and Ni. The spins start parallel, so a dilute alloy can keep a moment here and really be no ferromagnet, as Co₄₅Y₅₅ did, with 0.12 T. Moduli for which DFT relaxed the atoms under strain, as here, weren't compared with measurements. In those that were, a learned potential proposed how the atoms shift, which relaxes them less fully, and so gives stiffer values. So this record's method is probably further below measured moduli, on average, than that comparison shows.", "properties": {"density": {"bar": "missed, with an error in a change of 9%, against a bar of 5.5% and 80% for predicting no change", "least_change_taken_as_resolved": "10%"}, "Young's modulus": {"bar": "unchecked", "least_change_taken_as_resolved": "22%"}}}, "density_g_per_cm3": {"mean": 17.612, "standard_error": 0.023, "cells": 6}, "youngs_modulus_gpa": {"mean": 170.988, "standard_error": 8.949, "cells": 3}, "mean_coordination": {"mean": 12.83, "standard_error": 0.057, "cells": 6}, "mean_bond_length_angstrom": {"mean": 2.955, "standard_error": 0.003, "cells": 6}, "formation_energy_ev_per_atom": {"mean": 0.278, "standard_error": 0.01, "cells": 6}, "reuss_lower_bound_on_youngs_modulus_gpa": 160.801, "neighbours": {"Ta": {"Ta": {"number": 4.574, "median_distance_angstrom": 3.009}, "W": {"number": 8.634, "median_distance_angstrom": 2.947}}, "W": {"Ta": {"number": 4.857, "median_distance_angstrom": 2.947}, "W": {"number": 7.76, "median_distance_angstrom": 2.872}}}, "notes_on_the_results": {"remarks": ["4 of the 6 melts showed Bragg peaks at first, and ended amorphous only when cooled again, faster.", "Cell 1 gave no elastic constants. An atom moved by over 0.15 Å under a strain of 1%, which doesn't count as elastic.", "Cell 4 gave no elastic constants. An atom moved by over 0.15 Å under a strain of 1%, which doesn't count as elastic.", "Cell 6 gave no elastic constants. An atom moved by over 0.15 Å under a strain of 1%, which doesn't count as elastic."]}, "run_times": ["melt and quench on the learned potential PET-MAD-S 1.6, 6 runs (100 atoms): 5,080 to 9,577 s each on 4 vCPUs (AMD EPYC, Intel Xeon).", "tight r²SCAN relaxation in our DFT code, 6 runs (100 atoms): 35 to 215 s each on 16 vCPUs (AMD EPYC, Intel Xeon).", "r²SCAN relaxations in our DFT code at a strain of each sign, 26 runs (100 atoms): 67 to 193 s each on 16 vCPUs (AMD EPYC, Intel Xeon)."]}